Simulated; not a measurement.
{"formula": "LaAuO3", "space_group": "P2_1/m", "property": "orbital make-up of the electronic states", "method": {"name": "r²SCAN, with Löwdin's projections of the states", "program": "our DFT code", "known_error": "In our tests on 61 crystals, our DFT code and VASP agreed within 0.05 eV on a centre and 1 point on a share nine times in ten, but another choice of orbitals often changes a share by 10 to 60% of itself, and typically moves a centre by 0.1 eV, or by 0.3 for an early metal's d and 0.7 for a metal's p."}, "notes": ["Our DFT code projects the states on free atoms' orbitals, made orthogonal by Löwdin's method, and our own script averages over energy, so counts and shares are approximate.", "A shell's centre is the mean energy of the middle 80% of its filled states, over all its element's atoms, and its marks are the means around their 10% and 90% points. Its count includes its share of the bonds, so a formally empty shell has one too.", "What a shell has below the lowest energy that is counted, as in the 2s bands of N, O and F, is left out, so its count can be short.", "Energies are from the valence-band top, and states are counted down to −12 eV. A shell may have gaps between its marks, so its centre is a mean and needn't be a level. Weight in a distant band can pull a mark far out, and the centre too.", "The shares of the highest filled and the lowest empty state are means over any states that are degenerate with them. Those within 0.3 eV can differ, since a flatter band nearby can outweigh that state.", "The rest of the states lies in shells that aren't named, such as most elements' outer s, or in no orbital, as between the atoms. Most metals' empty p shells aren't projected on, so their neighbours' counts and shares take in part of that weight.", "The d shell of La is wide enough to take in part of the neighbours' states, so its weight in the filled states can be too high.", "The f shell of La is empty in the free atom, so its count is mixed in from other states, and its weight in the filled states depends much on the projection.", "These states are calculated without spin–orbit coupling, which would split Au 5d.", "The remaining notes are on the crystal's structure and ground state.", "In our tests on compounds of Rh, Ir, Pd, Pt or Au with oxygen or a halogen, the gap in r²SCAN was typically 30 to 50% narrower than HSE06's, which may itself be too wide."], "caution": "The crystal's structure or ground state is in some doubt; see the notes after the results.", "structure": {"cell": {"a": 3.97, "b": 6.596, "c": 6.485, "beta": 111.81}, "sites": [["La", "2e", 0.2997, 0.25, 0.5899], ["Au", "2a", 0, 0, 0], ["O", "2e", 0.709, 0.25, -0.0037], ["O", "4f", 0.1437, 0.5271, 0.3287]], "relaxed_in": "r²SCAN", "starting_structure": "a calculated one from the Alexandria database"}, "values": {"filled_shells": {"La 5d": {"electrons_per_atom": 1.1, "centre_eV": -2.9, "lower_mark_eV": -5.5, "upper_mark_eV": -0.9}, "La 4f": {"electrons_per_atom": 0.2, "centre_eV": -1.86, "lower_mark_eV": -4.4, "upper_mark_eV": -0.6}, "Au 5d": {"electrons_per_atom": 8.8, "centre_eV": -4.02, "lower_mark_eV": -6.1, "upper_mark_eV": -1.0}, "O 2p": {"electrons_per_atom": 4.8, "centre_eV": -2.59, "lower_mark_eV": -5.7, "upper_mark_eV": -0.7}}, "shares_within_0.3_eV_of_the_valence_band_top_percent": {"O 2p": 64, "Au 5d": 30, "La 5d": 2, "La 4f": 1, "the rest": 4}, "shares_within_0.3_eV_of_the_conduction_band_bottom_percent": {"O 2p": 44, "Au 5d": 38, "La 5d": 7, "La 4f": 2, "the rest": 9}, "shares_of_the_highest_filled_state_percent": {"O 2p": 64, "Au 5d": 31, "La 4f": 1, "the rest": 4}, "shares_of_the_lowest_empty_state_percent": {"O 2p": 41, "Au 5d": 39, "La 5d": 9, "La 4f": 1, "the rest": 10}}, "ground_state": {"method": "r²SCAN", "program": "our DFT code", "energy_above_hull_meV_per_atom": 26, "magnetic_order": "none"}, "notes_on_the_results": {"notes": ["The remaining notes are on the crystal's structure and ground state.", "The crystal's relaxation moved far from the starting structure.", "The crystal lies 26 meV per atom above another structure of this formula, a measured one (COD 1510212) in space group Pbcm."]}, "run_times": {"this_property": ["Our DFT code, r²SCAN single point with density of states (10 atoms, 112 k-points, 1,215-point k-mesh for the density of states): 17 s on 16 vCPUs (AMD EPYC)."]}}